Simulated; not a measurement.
{"formula": "AgAuTe4", "space_group": "P2/c", "property": "the optical frequencies, with the atoms that move in each", "method": {"name": "lattice dynamics at Γ, starting from the crystal as relaxed in vdW-DF2", "program": "VASP 6.6.1", "run_in": "vdW-DF2", "as_run": ["VASP calculated the vibrations at Γ from displacements in vdW-DF2, for the relaxed crystal."], "in_general": "The harmonic frequencies at the zone centre of the primitive cell are calculated in the ground state's own method and magnetic order, for a metal or an insulator. They leave out the longitudinal shift, anharmonicity and the rest of the zone, so they can't show that a crystal is stable. Against 15 or more crystals' measurements, r²SCAN's and HSE06's highest frequency was typically 2 or 3% off, more if soft. Our DFT code gives the force constants, or VASP the forces on displaced atoms, from which our own scripts take them. The scripts impose the crystal's symmetry and the acoustic sum rule, and find the modes."}, "notes": ["VASP calculated the vibrations at Γ from displacements in vdW-DF2, for the relaxed crystal."], "values": {"lowest_optical_vibration_at_Γ_in_cm⁻¹": 35, "highest_vibration_at_Γ_without_the_longitudinal_shift_in_cm⁻¹": 139}, "structure": {"cell": {"a": 9.453, "b": 4.849, "c": 10.678, "beta": 124.05}, "sites": [["Ag", "2e", 0, 0.0189, 0.25], ["Au", "2b", 0.5, 0.5, 0], ["Te", "4g", 0.2074, 0.4565, 0.2044], ["Te", "4g", 0.305, 0.1123, 0.0428]], "relaxed_in": "vdW-DF2", "starting_structure": "a measured one from the Crystallography Open Database"}, "notes_on_the_results": {"notes": ["Optical vibrations at Γ in cm⁻¹, each with the element that has the largest share of its kinetic energy: 35 (85% Ag), 37 (88% Te), 40 (37% Te), 41 (70% Ag), 42 (88% Ag), 43 (48% Te), 45 (48% Ag), 51 (69% Te), 51 (99% Te), 53 (76% Te), 57 (61% Au), 62 (41% Te), 65 (50% Te), 68 (90% Te), 69 (87% Te), 79 (83% Te), 81 (59% Te), 83 (100% Te), 90 (97% Te), 98 (99% Te), 103 (99% Te), 106 (100% Te), 106 (97% Te), 119 (44% Ag), 124 (52% Ag), 127 (56% Te), 131 (99% Te), 131 (62% Te), 135 (69% Te), 138 (97% Te), 138 (100% Te), 139 (73% Te), 139 (50% Au).", "Each element's frequency in cm⁻¹, if one of its atoms moved in every primitive cell, all in step, with the other atoms held, as a root mean square over sites and directions: Ag 67, Au 88 and Te 94. The root mean square of all the frequencies at Γ, with the three acoustic ones as zero, is 89 cm⁻¹."]}, "run_times": {"this_calculation": ["VASP, vdW-DF2 forces in one displaced cell for Γ phonons, 18 runs (12 atoms, 240 k-points): 9.8 to 27 min each on 16 vCPUs, summing to 4.8 h."]}}